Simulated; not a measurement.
{"material": "I-42m Zr₃GeO₈(001) on Fm-3m HfN(100)", "what": "A dielectric film's permittivity, and the inverse capacitance of its ideal interface, calculated in r²SCAN+rVV10", "check_against_measurements": "The interface capacitance from this method failed its check against measurements, so it is only an ideal, abrupt interface's and shouldn't be taken for a real device's. On six measured capacitors it did worse than guessing, being about 60 m²/F too low for two of amorphous Al₂O₃, for which sapphire stood in, and from 7 too low to 9 too high for the others. The permittivities were far better than guessing, but also missed the bars that were set beforehand: the static one through a few crystals with soft modes, and the electronic one narrowly.", "cell": {"method": "Both lattices are from r²SCAN+rVV10 in VASP, and the electrode is strained to fit the film. This is the pair's smallest fit, whose faces needn't be those that would grow. The learned potential PET-MAD, with D3's dispersion, relaxed 32 placings and chose the endings and how the two lie. r²SCAN+rVV10 in our DFT code then relaxed the stack to 0.01 eV/Å, within any symmetry that it nearly had, and with the electrode's last 3 Å held where that potential left it. The DFT runs have no spin. It wasn't searched for unstable modes, and nothing tests whether the two would react.", "film": {"bulk_lattice_lengths_A": [5.009, 5.009, 10.454], "atoms": 120, "thickness_between_outer_atoms_A": 25.8, "plane_at_the_interface_before_relaxing": "4 O"}, "electrode": {"bulk_lattice_lengths_A": [4.514, 4.514, 4.514], "atoms": 50, "thickness_between_outer_atoms_A": 9.4, "plane_at_the_interface_before_relaxing": "5 Hf and 5 N", "strain_in_the_plane": "−0.8% and −0.8%"}, "shortest_distance_across": "2.19 Å, from the electrode's Hf to the film's O"}, "with_frozen_ions": {"method": "r²SCAN+rVV10, with electrons and then holes drawn in by a charged sheet over the film. The ions are frozen.", "program": "our DFT code", "no_value": "The gate changed the filling of the film's own levels by more than our limit, which is 2% of the added carriers, with both electrons and holes. That says nothing of a real stack's leakage, since this functional's gaps are too narrow and the levels may belong to the film's cut faces."}, "bulk_crystal": {"method": "The dielectric response of the film's bulk crystal in r²SCAN+rVV10, along the film's normal, at 0 K and in a fixed cell", "program": "our DFT code", "known_error": "Against measurements, the electronic value was 5% too high on average (41 crystals). The static one was a median of 5% off (43), but up to 60% too high where a mode is soft, and over three times too high in rutile.", "pressure_at_this_lattice_GPa": -0.3, "static_permittivity": 15.7, "electronic_permittivity": 4.56}, "structure": {"about": "As relaxed above. The first 120 atoms are the film's.", "cell_in_the_plane_A": [[5.009, 5.009], [-5.009, 5.009]], "symbols": "O O Zr Zr O O O O Zr Ge O O O O Zr Zr O O O O Zr Ge O O O O Zr Zr O O O O Zr Ge O O O O Zr Zr O O O O Zr Ge O O O O Zr Zr O O O O Zr Ge O O O O Zr Zr O O O O Zr Ge O O O O Zr Zr O O O O Zr Ge O O O O Zr Zr O O O O Zr Ge O O O O Zr Zr O O O O Zr Ge O O O O Zr Zr O O O O Zr Ge O O Hf N Hf N Hf N Hf N Hf N Hf N Hf N Hf N Hf N Hf N Hf N Hf N Hf N Hf N Hf N Hf N Hf N Hf N Hf N Hf N Hf N Hf N Hf N Hf N Hf N", "positions_A": "3.44 3.81 42.79; 1.64 1.11 42.79; 2.36 5.25 41.85; -0.25 7.65 41.85; 1.04 3.99 40.98; -0.97 5.94 40.98; 3.65 3.49 40.09; -3.58 6.44 40.09; 0.04 -0.04 39.24; 2.54 2.46 39.18; -1.40 6.37 38.29; 1.47 3.56 38.29; 1.03 0.94 37.54; 4.06 3.99 37.54; 0.04 2.45 36.60; -2.46 4.97 36.60; -1.48 6.49 35.65; 1.56 3.44 35.65; 1.10 1.03 34.91; 3.98 3.90 34.91; 2.54 2.46 33.98; 0.04 -0.04 33.98; 1.11 3.90 33.05; -1.03 6.03 33.05; 3.53 3.44 32.31; 1.56 1.48 32.32; -2.47 4.96 31.37; 0.04 2.46 31.37; 1.02 3.98 30.42; -0.94 5.95 30.42; 3.61 3.53 29.68; 1.47 1.39 29.69; 0.04 -0.04 28.75; 2.54 2.46 28.76; -1.40 6.40 27.83; 1.48 3.53 27.82; 1.02 0.94 27.09; 4.07 3.99 27.07; 0.04 2.46 26.15; -2.47 4.97 26.15; -1.49 6.49 25.21; 1.56 3.44 25.20; 1.11 1.02 24.45; 3.97 3.89 24.42; 2.54 2.45 23.51; 0.04 -0.05 23.52; 1.10 3.90 22.62; -1.02 6.07 22.65; 3.50 3.42 21.77; -3.47 6.46 21.84; -2.55 4.96 20.82; -0.02 2.38 20.92; 1.11 3.81 20.01; -0.95 5.97 20.07; -1.47 8.46 18.56; -3.45 6.18 19.11; -0.08 9.93 18.19; -2.52 7.10 17.76; -1.17 5.82 17.32; 1.24 4.70 16.96; -1.12 3.36 42.79; 1.19 6.57 42.79; -2.29 4.68 41.85; 0.32 2.28 41.85; -4.00 3.96 40.98; -0.94 0.97 40.98; -1.44 3.57 40.09; 1.51 6.36 40.09; 0.04 4.97 39.24; -2.47 2.46 39.18; -1.37 1.39 38.29; 1.44 8.54 38.29; 1.02 5.96 37.54; -0.94 3.98 37.54; 0.04 7.48 36.60; 2.53 4.96 36.60; -1.49 1.48 35.65; -3.45 3.44 35.65; 1.11 6.03 34.91; -1.03 3.90 34.91; -2.47 2.46 33.98; 0.04 4.97 33.98; -3.90 3.90 33.05; -1.03 1.02 33.05; -1.48 3.44 32.32; 1.56 6.49 32.32; 2.54 4.97 31.37; 0.04 7.47 31.37; 1.02 8.99 30.42; 4.06 5.95 30.42; -1.40 3.53 29.69; 1.48 6.40 29.69; 0.04 4.97 28.76; -2.47 2.46 28.76; 3.61 6.40 27.82; 1.48 8.54 27.82; 1.03 5.95 27.10; -0.94 3.98 27.09; 0.04 7.46 26.14; 2.54 4.97 26.14; -1.47 1.47 25.19; -3.46 3.45 25.18; 1.11 6.03 24.50; -1.03 3.90 24.47; -2.45 2.48 23.54; 0.05 4.97 23.55; 1.09 8.89 22.58; 3.98 6.02 22.58; -1.50 3.44 21.83; 1.56 6.45 21.93; 2.52 4.96 20.94; 0.06 7.43 20.97; 0.92 8.91 19.92; 4.05 5.86 19.93; -1.47 3.54 19.22; 1.50 6.37 19.31; 0.12 4.91 18.54; 2.44 7.51 18.29; -1.38 1.63 17.32; 1.22 8.39 17.34; -3.28 6.28 6.21; -2.28 4.27 6.00; -2.28 4.27 8.37; -3.28 6.28 8.36; -3.28 6.27 10.63; -2.28 4.28 10.63; -2.25 4.26 12.89; -3.28 6.27 12.90; -3.26 6.30 15.11; -2.24 4.27 15.09; -0.27 5.28 6.21; 0.73 3.27 6.00; 0.73 3.27 8.37; -0.27 5.27 8.36; -0.28 5.28 10.58; 0.73 3.27 10.62; 0.72 3.28 12.86; -0.27 5.27 12.95; -0.27 5.28 15.40; 0.67 3.21 15.01; 0.73 8.28 6.21; 1.73 6.28 6.00; 1.73 6.28 8.37; 0.73 8.28 8.36; 0.73 8.28 10.62; 1.73 6.27 10.63; 1.71 6.27 12.87; 0.74 8.28 12.93; 0.76 8.29 15.19; 1.72 6.33 15.02; -1.27 2.27 6.21; 4.74 5.28 6.00; 4.73 5.28 8.37; -1.27 2.27 8.36; -1.28 2.26 10.62; 4.73 5.27 10.64; 4.73 5.26 12.93; -1.28 2.26 12.91; -1.25 2.22 15.18; 4.73 5.22 15.31; 2.73 4.27 6.21; -1.27 7.28 6.00; -1.28 7.28 8.37; 2.73 4.27 8.36; 2.73 4.27 10.61; -1.28 7.28 10.63; -1.27 7.28 12.89; 2.72 4.27 12.97; 2.63 4.28 15.25; -1.23 7.30 15.07"}, "notes_on_the_results": {"warnings": ["At the interface, 1 O of the film's atoms lost at least half of their bonds within it."]}, "run_times": ["structure search with the learned potential PET-MAD and D3 (170 atoms): 472 s on 16 vCPUs (AMD EPYC).", "r²SCAN+rVV10 relaxation of the stack in our DFT code (170 atoms): 1,403 s on 32 vCPUs (AMD EPYC).", "r²SCAN+rVV10 gating of the stack with frozen ions in our DFT code, 2 runs (170 atoms): 707 to 746 s each on 32 vCPUs (AMD EPYC).", "r²SCAN+rVV10 dielectric response of the bulk crystal in our DFT code (12 atoms): 71 s on 16 vCPUs (AMD EPYC)."]}